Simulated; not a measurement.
{"formula": "Au2Ga3", "space_group": "P-3m1", "property": "orbital make-up of the electronic states", "method": {"name": "r²SCAN, with Löwdin's projections of the states", "program": "our DFT code", "known_error": "In our tests on 61 crystals, our DFT code and VASP agreed within 0.05 eV on a centre and 1 point on a share nine times in ten, but another choice of orbitals often changes a share by 10 to 60% of itself, and typically moves a centre by 0.1 eV, or by 0.3 for an early metal's d and 0.7 for a metal's p."}, "notes": ["Our DFT code projects the states on free atoms' orbitals, made orthogonal by Löwdin's method, and our own script averages over energy, so counts and shares are approximate.", "A shell's centre is the mean energy of the middle 80% of its filled states, over all its element's atoms, and its marks are the means around their 10% and 90% points. Its count includes its share of the bonds, so a formally empty shell has one too.", "Energies are from the Fermi level, and states are counted down to −12 eV, or −17 for Ga 4s and Ga 4p. A shell may have gaps between its marks, so its centre is a mean and needn't be a level. Weight in a distant band can pull a mark far out, and the centre too.", "Densities of states are of both spins, and are converged to about 5%, except beside narrow peaks and in dips. Those at the Fermi level are averaged over about 0.1 eV, so beside a steep edge they take in its tail.", "The rest of the states lies in shells that aren't named, such as most elements' outer s, or in no orbital, as between the atoms. Most metals' empty p shells aren't projected on, so their neighbours' counts and shares take in part of that weight.", "These states are calculated without spin–orbit coupling, which would split Au 5d."], "values": {"filled_shells": {"Au 5d": {"electrons_per_atom": 9.5, "centre_eV": -5.43, "lower_mark_eV": -6.8, "upper_mark_eV": -4.1}, "Ga 4s": {"electrons_per_atom": 1.3, "centre_eV": -6.11, "lower_mark_eV": -9.6, "upper_mark_eV": -1.1}, "Ga 4p": {"electrons_per_atom": 2.0, "centre_eV": -4.18, "lower_mark_eV": -8.5, "upper_mark_eV": -0.7}}, "states_at_the_fermi_level_per_eV_per_atom": 0.33, "mean_states_per_eV_per_atom_in_ranges_from_the_fermi_level": {"−1.5 to 0 eV": 0.33, "−0.3 to 0 eV": 0.31, "0 to 0.3 eV": 0.33, "0 to 1.5 eV": 0.35}, "shares_at_the_fermi_level_percent": {"Ga 4p": 54, "Ga 4s": 22, "Au 5d": 12, "the rest": 11}, "states_at_the_fermi_level_per_eV_per_atom_of_its_element": {"Au 5d": 0.1, "Ga 4s": 0.12, "Ga 4p": 0.3}}, "structure": {"cell": {"a": 4.254, "c": 6.05}, "sites": [["Au", "2d", "1/3", "2/3", 0.2089], ["Ga", "1a", 0, 0, 0], ["Ga", "2d", "1/3", "2/3", 0.6509]], "relaxed_in": "r²SCAN", "starting_structure": "a calculated one from the Alexandria database"}, "ground_state": {"method": "r²SCAN", "program": "our DFT code", "energy_above_hull_meV_per_atom": 90, "magnetic_order": "none"}, "notes_on_the_results": {"notes": ["Within 1.5 eV of the Fermi level the density of states, per eV and atom and averaged over about 0.1 eV, is highest (0.39) at −0.90 eV. Within 1.5 eV of the Fermi level it is lowest (0.29) at −0.30 eV."]}, "run_times": {"this_property": ["Our DFT code, r²SCAN single point with density of states (5 atoms, 600 k-points, 3,564-point k-mesh for the density of states): 29 s on 4 vCPUs (AMD EPYC)."]}}